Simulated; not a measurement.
{"material": "amorphous Nb₆₁Si₂₆Zr₁₃ oxide", "nominal_atomic_percent": {"Nb": 18.46, "O": 69.74, "Si": 7.87, "Zr": 3.93}, "how_its_cells_were_made": "The learned potential PET-MAD-S 1.6 cooled 6 melts of about 99 atoms (starting temperature 3500 to 4400 K) at 77 to 97 K/ps, with its pressure corrected to DFT's, to 45% of their starting temperature, and then to 300 K in a few ps. VASP, in r²SCAN+rVV10 without spin, then relaxed each glass's atoms and volume at 0 K. Springs kept the hot anions from pairing. So fast a quench leaves more disorder than a real glass has, and the composition may really crystallise or unmix.", "cell": "Number 4 of 6. One cell's values scatter about the glass's.", "atoms_in_the_cell": {"Nb": 18, "O": 69, "Si": 8, "Zr": 4}, "structure": {"method": "A learned potential's quench, last relaxed in r²SCAN+rVV10 by our DFT code.", "cubic_cell_side_angstrom": 11.239, "positions_angstrom": {"Nb": [[1.14, 6.15, 8.28], [6.9, 2.45, 4.61], [6.5, 3.42, 8.46], [2.55, 4.17, 2.88], [9.82, 7.53, 0.83], [1.86, 9.36, 5.98], [10.13, 7.64, 6.41], [8.32, 4.26, 1.77], [1.63, 3.64, 5.71], [0.19, 4.45, 11.21], [0.87, 9.1, 10.46], [8.2, 0.97, 1.52], [11.23, 0.78, 0.63], [6.57, 6.17, 10.78], [5.62, 5.94, 2.66], [8.24, 9.74, 10.57], [10.18, 3.55, 7.97], [7.01, 8.24, 8.15]], "O": [[0.45, 2.39, 11.22], [9.4, 0.03, 0.07], [1.88, 2.05, 6.62], [1.42, 5.03, 9.73], [6.31, 8.22, 6.39], [7.04, 0.05, 0.01], [7.95, 8.33, 3.83], [4.92, 10.74, 9.83], [10.65, 5.64, 7.78], [1.67, 4.32, 1.29], [1.43, 9.78, 4.26], [1.38, 4.87, 4.14], [8.36, 3.32, 7.75], [2.78, 8.9, 10.42], [10.0, 7.21, 2.65], [4.89, 5.92, 6.3], [1.79, 2.41, 3.92], [2.67, 9.84, 8.0], [5.46, 9.98, 4.74], [10.15, 4.27, 1.44], [8.24, 3.3, 3.35], [3.33, 1.21, 8.69], [4.78, 1.21, 0.59], [3.62, 8.41, 5.79], [6.62, 6.33, 8.58], [0.67, 10.98, 10.13], [9.42, 6.45, 5.11], [6.11, 7.31, 1.4], [8.07, 1.5, 5.36], [6.34, 4.83, 1.24], [6.01, 1.67, 8.84], [8.5, 6.15, 0.47], [9.99, 1.29, 2.04], [9.84, 8.82, 10.35], [2.06, 5.02, 7.05], [5.16, 11.09, 7.18], [6.34, 1.76, 2.65], [0.29, 8.82, 0.92], [11.07, 1.98, 8.37], [3.92, 0.45, 2.91], [11.11, 6.33, 0.14], [7.81, 5.85, 3.06], [3.79, 5.68, 2.63], [5.84, 4.6, 4.12], [0.88, 7.71, 6.5], [4.96, 8.36, 8.65], [6.18, 3.55, 6.3], [0.76, 10.69, 6.74], [8.77, 7.76, 7.77], [10.17, 4.09, 9.84], [8.26, 8.86, 1.12], [7.6, 9.98, 8.79], [5.32, 1.39, 5.02], [7.66, 10.87, 2.66], [11.03, 3.66, 6.23], [5.42, 7.61, 3.86], [9.94, 9.14, 5.64], [0.53, 7.87, 9.11], [3.17, 11.12, 5.48], [4.78, 4.13, 8.41], [2.87, 7.22, 8.43], [5.28, 9.87, 1.18], [1.3, 0.24, 1.78], [3.61, 3.87, 5.17], [7.94, 2.72, 0.74], [7.13, 8.05, 10.23], [6.97, 4.33, 10.01], [4.81, 6.12, 10.45], [3.99, 3.0, 2.36]], "Si": [[5.39, 11.04, 0.11], [4.79, 0.0, 5.6], [5.03, 4.51, 5.55], [5.14, 8.42, 5.26], [3.41, 8.73, 8.91], [4.78, 1.62, 2.17], [8.77, 6.98, 3.72], [4.8, 0.58, 8.59]], "Zr": [[1.47, 0.72, 8.08], [4.58, 6.11, 8.28], [6.61, 9.11, 2.56], [2.15, 0.44, 3.67]]}}, "density": {"method": "The volume that VASP's r²SCAN+rVV10 gave after the learned potential's quench.", "known_error": "It was 4% from the measured density (root mean square) in 45 oxide glasses and dense films.", "g_per_cm3": 3.94}, "thermal_conductivity": {"method": "Calculated by the harmonic theory of Allen and Feldman, in r²SCAN+rVV10 without spin, by our plane-wave PAW DFT code. That relaxed the cell's atoms again at its volume, to 0.003 eV/Å, and found its force constants by perturbation theory, at 500 eV and Γ. They were interpolated to 4×4×4 wavevectors, with the long-ranged forces of the Born charges. A mode's diffusivity sums its couplings to the others by the heat flux, and we gave that sum's delta function a Gaussian's standard deviation of 1.2 meV, which is four spacings of the lower half of the modes. The modes have Bose–Einstein statistics, and the structure is frozen at every temperature. Anharmonicity, the long free paths of sound waves, any electrons' heat and a film's interfaces are left out.", "known_error": "It usually reads low, and it failed its check on films. For about 55 bulk oxide glasses at room temperature, it gave a median 0.8 of the measured value, and 0.65 to 1.1 for eight in ten. About a quarter of those were measured as diffusivities, which we multiplied by our own heat capacities. For 19 oxide and nitride films the median was 0.8 too, but that range was 0.5 to 1.6, and it predicted the changes between one laboratory's films no better than assuming none. In–Zn and In–Ga–Zn oxides read 0.45 to 0.75, and no oxide of Hf or Zr could be checked. Other temperatures are nearly unchecked, and the cold values can be much lower still, as Si₃N₄'s was at 100 K.", "at_300_k_w_per_m_k": 0.692, "along_x_y_and_z_at_300_k_w_per_m_k": [0.685, 0.693, 0.697], "by_temperature_w_per_m_k": {"100 K": 0.349, "150 K": 0.477, "200 K": 0.57, "250 K": 0.64, "300 K": 0.692, "400 K": 0.762, "500 K": 0.804, "600 K": 0.83}}, "dielectric_response": {"method": "Perturbation theory in r²SCAN+rVV10 by our DFT code, on a shifted 2×2×2 mesh, with the ions' part from the harmonic modes at Γ. One soft mode can dominate that part in a cell.", "known_error": "These weren't themselves checked against measurements. In 356 oxide cells both constants were a median 2% above those of a method in VASP, whose static constant erred by about 25% against measured oxides. That one was 1.6 to 1.8 times too high for five of nine films with much La or Zr, and only 0.4 to 0.6 of the four highest measured constants, those of Nb₂O₅, SrTa₂O₆, LaLuO₃ and a bismuth borate.", "electronic_dielectric_constant": 3.84, "static_dielectric_constant": 16.1, "mean_born_charges_e": {"Nb": 5.79, "O": -2.25, "Si": 3.84, "Zr": 5.14}}, "run_times": ["r²SCAN+rVV10 relaxation, perturbation theory with a field and Allen–Feldman sums in our DFT code (99 atoms): 573 s on 16 vCPUs (AMD EPYC)."]}